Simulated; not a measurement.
{"molecule": "MoMeCl5", "what": "How pentachloro(methyl)molybdenum ionises, takes up an electron and breaks into ions, in the gas", "formula": "CH3Cl5Mo", "ligands": {"Me": "methyl"}, "about": "Each species is calculated as one molecule in vacuum, in its lowest form found. Molecules are chosen to fill series, and some have never been made.", "series": ["The ions of MoCl5X, in the gas", "The ions of MoMe₆₋ₙClₙ, in the gas", "The ions of MoMeClₙ, in the gas", "Ions by the loss of X from MoCl5X, in the gas", "Ions by the loss of Me from MoMeClₙ, in the gas", "Ions by the loss of Cl from MoCl5X, in the gas", "Ions by the loss of Cl from MoMeClₙ, in the gas"], "method": {"program": "PySCF 2.15.1, with density fitting. Our own code converges most of its orbitals, by direct minimisation, moves the atoms, and does some of its sums in a faster order.", "structures": "Relaxed in ωB97X-D3(BJ) and def2-TZVP (def2-SVP on C and H past 12 atoms), with core potentials beyond Kr, and with diffuse s and p functions for an anion. Differences of its forces gave the harmonic vibrations. Hirshfeld's charges and spins rest on spherical, spin-restricted Hartree–Fock atoms in their ground configurations, with fractional fillings.", "search": "A neutral's shapes, conformers and spins were searched with the learned potential OrbMol-v2, and then with DFT. Each ion was relaxed in its likely spins, first in def2-SVP, from the neutral's structure, from forms that the potential proposed and, with up to 8 atoms, from stretched and bent ones. It's the lowest form that any start reached, even if its bonds changed. Other isomers weren't searched for, and may lie lower.", "energies": "Differences of single points on those structures, with all electrons and scalar relativity (X2C), in x2c-TZVPPall with diffuse s, p and d functions (on H, x2c-TZVPall with a diffuse s). Each electronic state is the lowest found in ωB97X-D3(BJ), and the other methods start from it. Open shells are unrestricted, and so is a singlet where that was found to lower it. The main method is ωB97M-V, whose VV10 term is added after convergence, and B2GP-PLYP is a double hybrid. Each species has the spin that is lowest in ωB97M-V, unless all three other functionals put another lower. PBE0, and r²SCAN more so, tend to spread a hole or an extra electron too widely, which makes such ions too stable. An anion counts only if it holds its electron, in ωB97M-V and at its own structure, since the energy of one that doesn't depends on the basis.", "CCSD(T)": "On BHandHLYP's determinant of the same state, in x2c-QZVPPall with diffuse s to f functions (on H, x2c-TZVPPall with diffuse s and p). The empty orbitals are cut to the natural ones with fillings over about 10⁻⁴, and MP2 adds the rest. The valence is correlated, with the outer core of groups 1 to 12 and the filled d shell of groups 13 and 14. It isn't extrapolated to a complete basis.", "shared_terms": "Every method's value includes the same spin–orbit shift, from two-component X2C with Boettger's screening, in a split-valence basis, with 30% exact and 70% non-collinear Slater exchange, whose spin part is scaled where a transition metal's spin would otherwise change. In tests that scaling itself lowered a state by up to 0.14 eV (2% of an ionisation energy), and which states had it isn't recorded. The shift can also miss much of a degenerate level's lowering, which matters most in small radicals of heavy metals. Adiabatic values and thresholds are for 0 K, with the same unscaled zero-point energies. Vertical ones have none. An affinity is positive where the anion lies below the neutral.", "neutrals_whose_search_was_refined_in_PBE0-D3(BJ)_in_dft": ["MoMeCl5", "MoCl5", "CH3"]}, "checks_against_measurements": ["On 24 measured vertical ionisation energies of transition metals' compounds (d⁰ and d¹⁰ halides and oxides, metallocenes and two carbonyls), ωB97M-V is off by a mean of 0.22 eV (2.3%), which passes the limit of 5% that was set beforehand, as do its trends. It had no case like this one, so this counts as unchecked.", "On 23 measured adiabatic ionisation energies of transition metals' compounds (small oxides, carbonyls, Cp compounds and three monofluorides), ωB97M-V is off by a mean of 0.22 eV (2.9%), which passes the limit of 5% that was set beforehand, as do its trends. It had no case like this one, so this counts as unchecked.", "On 36 measured adiabatic electron affinities of transition metals' compounds (mostly oxides and carbonyls, with only two halides), ωB97M-V is off by a mean of 0.20 eV (9.8%), which passes the limit of 12% that was set beforehand, as do its trends. It had no case like this one, so this counts as unchecked.", "On 14 measured vertical detachment energies (two thirds of them of metal halides' closed-shell anions), ωB97M-V is off by a mean of 0.13 eV (2.7%), but that is too few to judge. It gave no value for 1 more. Its mean signed error is -2.0%, and its largest is 0.22 eV. Its differences between related molecules are 17% off, and 5 of the 5 that are clearly not zero have the right sign. The other methods' mean errors are PBE0-D3(BJ) 11.1% on 14, r²SCAN-D4 15.0% on 14, B2GP-PLYP-D3(BJ) 5.4% on 14, CCSD(T) 1.2% on 14.", "On 16 measured thresholds of dissociative ionisation (of halomethanes, three hydrides and three carbonyls), ωB97M-V is off by a mean of 0.25 eV (2.1%), which passes the limit of 3% that was set beforehand, as do its trends. It had no case like this one, so this counts as unchecked.", "Vertical affinities and the other thresholds have no check of their own."], "check_of_the_search": "120 of these molecules, of up to 25 atoms, were drawn at random and calculated again from other starts, with twice the search. Of 63 main-group ones, 59 kept their ionisation energies and adiabatic affinity within 0.05 eV (about 0.5% of an ionisation energy), and in 1 a value changed by over 0.2 eV or only one search found the ion. Of 57 with a transition metal, 54 kept their ionisation energies and adiabatic affinity within 0.05 eV (about 0.5% of an ionisation energy), and in none a value changed by over 0.2 eV or only one search found the ion.", "check_in_a_second_code": "Psi4 1.11 repeated ωB97M-V's single points for 56 small molecules drawn at random, from its own first guess and with no search for the electronic state. Of 99 adiabatic ionisation energies and affinities, 88 agree within 0.02 eV (about 0.2% of an ionisation energy, or 1% of an affinity), and 9 differ by over 0.1 eV. In 8 of those Psi4's total energies are the higher, as they would be if it stopped in a higher state. The median difference is 0.3 meV. ", "doubts": ["Some of these results are doubtful; see the notes after them."], "ionisation": {"vertical_ionisation_energy": {"eV": {"ωB97M-V": 9.96, "PBE0-D3(BJ)": 9.69, "r²SCAN-D4": 9.51, "B2GP-PLYP-D3(BJ)": 9.86, "CCSD(T)": 9.91}, "agreement": "They agree on its sign, and span 0.45 eV (5% of ωB97M-V's).", "of_which_eV": {"spin–orbit": 0.0}}, "adiabatic_ionisation_energy": {"the_ion_is": "rearranged", "eV": {"ωB97M-V": 6.66, "PBE0-D3(BJ)": 6.75, "r²SCAN-D4": 6.98, "B2GP-PLYP-D3(BJ)": 6.99, "CCSD(T)": 6.98}, "agreement": "They agree on its sign, and span 0.33 eV (5% of ωB97M-V's).", "of_which_eV": {"zero-point": 0.03, "spin–orbit": -0.01}}, "the_ion's_relaxation_from_the_neutral's_structure_in_ωB97M-V_eV": -3.32, "the_orbital_that_is_emptied_in_ωB97M-V": {"percent_on": {"Cl 3p": 79, "Mo 4d": 10, "C 2p": 7}, "rms_radius_Å": 1.9, "without_that_electron_it_is_a": "doublet"}, "notes": ["MoMeCl5⁺ has 1 stretched or broken Mo–C bond (3.60 Å) and 1 new C–Cl contact at a bonding distance (1.80 Å).", "A spectrum is unlikely to show the adiabatic value, since that form is so unlike the neutral, and a barrier may lie between them.", "In the search's def2-SVP, the lowest form with the neutral's bonds is a doublet 2.8 eV higher, which may not be a minimum."]}, "attachment": {"vertical_electron_affinity": {"eV": {"ωB97M-V": 4.18, "PBE0-D3(BJ)": 3.9, "r²SCAN-D4": 3.61, "B2GP-PLYP-D3(BJ)": 3.65, "CCSD(T)": 3.93}, "agreement": "They agree on its sign, and span 0.57 eV (14% of ωB97M-V's).", "of_which_eV": {"spin–orbit": 0.0}}, "adiabatic_electron_affinity": {"eV": {"ωB97M-V": 4.5, "PBE0-D3(BJ)": 4.19, "r²SCAN-D4": 3.97, "B2GP-PLYP-D3(BJ)": 3.95, "CCSD(T)": 4.23}, "agreement": "They agree on its sign, and span 0.55 eV (12% of ωB97M-V's).", "of_which_eV": {"zero-point": 0.04, "spin–orbit": 0.01}}, "anion's_vertical_detachment_energy": {"eV": {"ωB97M-V": 4.64, "PBE0-D3(BJ)": 4.31, "r²SCAN-D4": 3.98, "B2GP-PLYP-D3(BJ)": 4.02, "CCSD(T)": 4.31}, "agreement": "They agree on its sign, and span 0.66 eV (14% of ωB97M-V's).", "of_which_eV": {"spin–orbit": 0.01}}, "the_ion's_relaxation_from_the_neutral's_structure_in_ωB97M-V_eV": -0.28, "the_extra_electron's_orbital_in_the_relaxed_anion_in_ωB97M-V": {"percent_on": {"Mo 4d": 66, "Cl 3p": 31}, "rms_radius_Å": 1.7, "without_that_electron_it_is_a": "singlet"}}, "breaking": {"a_threshold_is": "The least energy that an electron has to bring, for two parts at rest in their lowest forms. An ion can appear later than that, since no barrier or rate of breaking is calculated, and attachment happens only at the molecule's resonances, which aren't calculated either. A negative threshold means that the step gives out energy. To break a bond into neutrals or an ion pair, an electron usually has to excite the molecule first, which can take several eV more than the energy given. Only the breaks that are listed were calculated, and another, such as one within a ligand or the loss of H2 or HX, may need less.", "breaks": [{"parts": [{"species": "MoCl5", "name": "molybdenum pentachloride", "spins": {"MoCl5": "doublet", "MoCl5⁺": "singlet", "MoCl5⁻": "triplet"}, "in_ωB97M-V_eV": {"adiabatic ionisation energy": 9.47, "adiabatic electron affinity": 4.39}}, {"species": "CH3", "name": "methyl radical", "spins": {"CH3": "doublet", "CH3⁺": "singlet", "CH3⁻": "singlet"}, "in_ωB97M-V_eV": {"adiabatic ionisation energy": 9.74, "adiabatic electron affinity": 0.05}}], "thresholds": [{"bond dissociation energy at 0 K": "MoMeCl5 → MoCl5 + CH3", "eV": {"ωB97M-V": 0.32, "PBE0-D3(BJ)": 0.4, "r²SCAN-D4": 0.44, "B2GP-PLYP-D3(BJ)": 0.61, "CCSD(T)": 0.56}, "agreement": "They agree on its sign, and span 0.29 eV (91% of ωB97M-V's).", "of_which_eV": {"zero-point": -0.21, "spin–orbit": -0.02}}, {"dissociative ionisation": "e⁻ + MoMeCl5 → MoCl5⁺ + CH3 + 2 e⁻", "eV": {"ωB97M-V": 9.78, "PBE0-D3(BJ)": 9.57, "r²SCAN-D4": 9.32, "B2GP-PLYP-D3(BJ)": 9.49, "CCSD(T)": 9.72}, "agreement": "They agree on its sign, and span 0.46 eV (5% of ωB97M-V's).", "of_which_eV": {"zero-point": -0.2, "spin–orbit": 0.0}, "dissociation_energy_of_MoMeCl5⁺_into_these_in_ωB97M-V_eV": 3.13}, {"dissociative ionisation": "e⁻ + MoMeCl5 → MoCl5 + CH3⁺ + 2 e⁻", "eV": {"ωB97M-V": 10.05, "PBE0-D3(BJ)": 10.39, "r²SCAN-D4": 10.59, "B2GP-PLYP-D3(BJ)": 10.38, "CCSD(T)": 10.37}, "agreement": "They agree on its sign, and span 0.54 eV (5% of ωB97M-V's).", "of_which_eV": {"zero-point": -0.17, "spin–orbit": -0.02}, "dissociation_energy_of_MoMeCl5⁺_into_these_in_ωB97M-V_eV": 3.4}, {"dissociative attachment": "e⁻ + MoMeCl5 → MoCl5⁻ + CH3", "eV": {"ωB97M-V": -4.07, "PBE0-D3(BJ)": -3.7, "r²SCAN-D4": -3.45, "B2GP-PLYP-D3(BJ)": -3.37, "CCSD(T)": -3.63}, "agreement": "They agree on its sign, and span 0.70 eV (17% of ωB97M-V's).", "of_which_eV": {"zero-point": -0.23, "spin–orbit": 0.0}, "dissociation_energy_of_MoMeCl5⁻_into_these_in_ωB97M-V_eV": 0.42}, {"dissociative attachment": "e⁻ + MoMeCl5 → MoCl5 + CH3⁻", "eV": {"ωB97M-V": 0.27, "PBE0-D3(BJ)": 0.47, "r²SCAN-D4": 0.57, "B2GP-PLYP-D3(BJ)": 0.66, "CCSD(T)": 0.51}, "agreement": "They agree on its sign, and span 0.39 eV (144% of ωB97M-V's).", "of_which_eV": {"zero-point": -0.24, "spin–orbit": -0.02}, "dissociation_energy_of_MoMeCl5⁻_into_these_in_ωB97M-V_eV": 4.76}, {"ion pair": "e⁻ + MoMeCl5 → MoCl5⁻ + CH3⁺ + e⁻", "eV": {"ωB97M-V": 5.66, "PBE0-D3(BJ)": 6.29, "r²SCAN-D4": 6.7, "B2GP-PLYP-D3(BJ)": 6.4, "CCSD(T)": 6.17}, "agreement": "They agree on its sign, and span 1.04 eV (18% of ωB97M-V's).", "of_which_eV": {"zero-point": -0.19, "spin–orbit": 0.0}}]}, {"parts": [{"species": "MoMeCl4", "name": "tetrachloro(methyl)molybdenum", "spins": {"MoMeCl4": "doublet", "MoMeCl4⁺": "triplet", "MoMeCl4⁻": "triplet"}, "in_ωB97M-V_eV": {"adiabatic ionisation energy, to MoMeCl4⁺ (rearranged)": 7.97, "adiabatic electron affinity": 3.88}, "notes": ["MoMeCl4⁺ has 1 stretched or broken Mo–C bond (3.36 Å) and 1 new C–Cl contact at a bonding distance (1.82 Å).", "In the search's def2-SVP, the lowest form with the neutral's bonds is a singlet 1.0 eV higher, which may not be a minimum."]}, {"species": "Cl", "name": "chlorine atom", "spins": {"Cl": "doublet", "Cl⁺": "triplet", "Cl⁻": "singlet"}, "in_ωB97M-V_eV": {"adiabatic ionisation energy": 12.99, "adiabatic electron affinity": 3.59}}], "thresholds": [{"bond dissociation energy at 0 K": "MoMeCl5 → MoMeCl4 + Cl", "eV": {"ωB97M-V": 1.08, "PBE0-D3(BJ)": 1.29, "r²SCAN-D4": 1.56, "B2GP-PLYP-D3(BJ)": 1.55, "CCSD(T)": 1.36}, "agreement": "They agree on its sign, and span 0.48 eV (44% of ωB97M-V's).", "of_which_eV": {"zero-point": -0.07, "spin–orbit": -0.04}}, {"dissociative ionisation": "e⁻ + MoMeCl5 → MoMeCl4⁺ (rearranged) + Cl + 2 e⁻", "eV": {"ωB97M-V": 9.05, "PBE0-D3(BJ)": 9.31, "r²SCAN-D4": 9.77, "B2GP-PLYP-D3(BJ)": 9.74, "CCSD(T)": 9.56}, "agreement": "They agree on its sign, and span 0.72 eV (8% of ωB97M-V's).", "of_which_eV": {"zero-point": -0.02, "spin–orbit": -0.04}, "dissociation_energy_of_MoMeCl5⁺_into_these_in_ωB97M-V_eV": 2.39}, {"dissociative ionisation": "e⁻ + MoMeCl5 → MoMeCl4 + Cl⁺ + 2 e⁻", "eV": {"ωB97M-V": 14.07, "PBE0-D3(BJ)": 14.26, "r²SCAN-D4": 14.59, "B2GP-PLYP-D3(BJ)": 14.43, "CCSD(T)": 14.27}, "agreement": "They agree on its sign, and span 0.52 eV (4% of ωB97M-V's).", "of_which_eV": {"zero-point": -0.07, "spin–orbit": -0.02}, "dissociation_energy_of_MoMeCl5⁺_into_these_in_ωB97M-V_eV": 7.41}, {"dissociative attachment": "e⁻ + MoMeCl5 → MoMeCl4⁻ + Cl", "eV": {"ωB97M-V": -2.8, "PBE0-D3(BJ)": -2.34, "r²SCAN-D4": -1.9, "B2GP-PLYP-D3(BJ)": -2.0, "CCSD(T)": -2.36}, "agreement": "They agree on its sign, and span 0.90 eV (32% of ωB97M-V's).", "of_which_eV": {"zero-point": -0.12, "spin–orbit": -0.04}, "dissociation_energy_of_MoMeCl5⁻_into_these_in_ωB97M-V_eV": 1.7}, {"dissociative attachment": "e⁻ + MoMeCl5 → MoMeCl4 + Cl⁻", "eV": {"ωB97M-V": -2.5, "PBE0-D3(BJ)": -2.23, "r²SCAN-D4": -2.01, "B2GP-PLYP-D3(BJ)": -1.96, "CCSD(T)": -2.16}, "agreement": "They agree on its sign, and span 0.54 eV (22% of ωB97M-V's).", "of_which_eV": {"zero-point": -0.07, "spin–orbit": 0.0}, "dissociation_energy_of_MoMeCl5⁻_into_these_in_ωB97M-V_eV": 1.99}, {"ion pair": "e⁻ + MoMeCl5 → MoMeCl4⁺ (rearranged) + Cl⁻ + e⁻", "eV": {"ωB97M-V": 5.46, "PBE0-D3(BJ)": 5.79, "r²SCAN-D4": 6.2, "B2GP-PLYP-D3(BJ)": 6.23, "CCSD(T)": 6.04}, "agreement": "They agree on its sign, and span 0.77 eV (14% of ωB97M-V's).", "of_which_eV": {"zero-point": -0.02, "spin–orbit": 0.0}}]}], "notes": ["In ωB97M-V the lowest dissociative ionisation here is e⁻ + MoMeCl5 → MoMeCl4⁺ (rearranged) + Cl + 2 e⁻, at 9.05 eV. Another is lower in r²SCAN-D4 and B2GP-PLYP-D3(BJ).", "Of the thresholds given, the lowest whose ion keeps its own bonds is e⁻ + MoMeCl5 → MoCl5⁺ + CH3 + 2 e⁻, at 9.78 eV.", "In ωB97M-V the lowest dissociative attachment here is e⁻ + MoMeCl5 → MoCl5⁻ + CH3, at -4.07 eV. It's the lowest in the other methods too."]}, "structures": [{"species": "MoMeCl5", "spin": "singlet", "in_ωB97X-D3(BJ)": {"parts": [{"part": "Mo", "count": 1, "Hirshfeld_charge_e": 0.69}, {"part": "Me", "count": 1, "distances_Å": {"Mo–C": 2.142}, "Hirshfeld_charge_e": -0.04}, {"part": "Cl", "count": 2, "distances_Å": {"Mo–Cl": 2.244}, "Hirshfeld_charge_e": -0.09}, {"part": "Cl", "count": 1, "distances_Å": {"Mo–Cl": 2.278}, "Hirshfeld_charge_e": -0.17}, {"part": "Cl", "count": 1, "distances_Å": {"Mo–Cl": 2.375}, "Hirshfeld_charge_e": -0.2}, {"part": "Cl", "count": 1, "distances_Å": {"Mo–Cl": 2.234}, "Hirshfeld_charge_e": -0.1}], "angles_degrees": {"C–Mo–Cl": [72, 81, 116, 150], "Cl–Mo–Cl": [78, 87, 94, 95, 102, 156, 172]}, "zero_point_energy_eV": 1.217, "atoms_Å": "Mo 0.000 0.000 0.000; C 0.903 1.138 1.575; H 1.347 2.066 1.241; H 1.562 0.560 2.207; H -0.081 1.303 2.051; Cl -0.367 2.070 -0.786; Cl -2.264 -0.233 0.112; Cl 2.339 0.062 -0.403; Cl 0.181 -1.193 -1.881; Cl 0.131 -1.596 1.572"}}, {"species": "MoMeCl5⁺", "spin": "doublet", "⟨S²⟩_in_ωB97M-V": 0.76, "starts_relaxed": {"by the learned potential": 16, "by DFT": 3}, "in_ωB97X-D3(BJ)": {"parts": [{"part": "Mo", "count": 1, "Hirshfeld_charge_e": 0.7, "Hirshfeld_spin": 0.76}, {"part": "Me", "count": 1, "distances_Å": {"Mo–C": 3.6}, "Hirshfeld_charge_e": 0.2, "Hirshfeld_spin": 0.0}, {"part": "Cl", "count": 2, "distances_Å": {"Mo–Cl": 2.178}, "Hirshfeld_charge_e": 0.01, "Hirshfeld_spin": 0.02}, {"part": "Cl", "count": 2, "distances_Å": {"Mo–Cl": 2.182}, "Hirshfeld_charge_e": 0.0, "Hirshfeld_spin": 0.09}, {"part": "Cl", "count": 1, "distances_Å": {"Mo–Cl": 2.611}, "Hirshfeld_charge_e": 0.09, "Hirshfeld_spin": 0.01}], "angles_degrees": {"C–Mo–Cl": [28, 72, 109, 154], "Cl–Mo–Cl": [80, 84, 97, 116, 124, 177]}, "zero_point_energy_eV": 1.242, "atoms_Å": "Mo 0.000 0.000 0.000; C 2.456 1.520 2.148; H 1.969 2.453 1.876; H 3.499 1.678 2.411; H 1.925 0.988 2.933; Cl -0.094 2.155 -0.304; Cl -2.031 -0.453 -0.658; Cl 2.475 0.467 0.690; Cl 1.031 -1.154 -1.540; Cl -0.137 -0.954 1.955"}}, {"species": "MoMeCl5⁻", "spin": "doublet", "⟨S²⟩_in_ωB97M-V": 0.76, "starts_relaxed": {"by the learned potential": 16, "by DFT": 2}, "in_ωB97X-D3(BJ)": {"parts": [{"part": "Mo", "count": 1, "Hirshfeld_charge_e": 0.59, "Hirshfeld_spin": 0.87}, {"part": "Me", "count": 1, "distances_Å": {"Mo–C": 2.13}, "Hirshfeld_charge_e": -0.19, "Hirshfeld_spin": -0.04}, {"part": "Cl", "count": 2, "distances_Å": {"Mo–Cl": 2.314}, "Hirshfeld_charge_e": -0.26, "Hirshfeld_spin": 0.05}, {"part": "Cl", "count": 1, "distances_Å": {"Mo–Cl": 2.331}, "Hirshfeld_charge_e": -0.3, "Hirshfeld_spin": 0.05}, {"part": "Cl", "count": 1, "distances_Å": {"Mo–Cl": 2.454}, "Hirshfeld_charge_e": -0.36, "Hirshfeld_spin": 0.04}, {"part": "Cl", "count": 1, "distances_Å": {"Mo–Cl": 2.284}, "Hirshfeld_charge_e": -0.23, "Hirshfeld_spin": -0.02}], "angles_degrees": {"C–Mo–Cl": [74, 82, 108, 153], "Cl–Mo–Cl": [79, 86, 94, 99, 100, 159, 178]}, "zero_point_energy_eV": 1.18, "atoms_Å": "Mo 0.000 0.000 0.000; C 0.826 1.135 1.602; H 1.279 2.059 1.264; H 1.494 0.552 2.225; H -0.127 1.331 2.122; Cl -0.389 2.113 -0.861; Cl -2.304 -0.134 0.321; Cl 2.418 0.091 -0.412; Cl 0.159 -1.207 -1.932; Cl 0.170 -1.706 1.555"}}], "notes_on_the_results": {"doubts": ["ωB97M-V is 0.57 eV from CCSD(T) for e⁻ + MoMeCl5 → MoMeCl4⁺ (rearranged) + Cl⁻ + e⁻ (and over 0.35 eV for 4 more thresholds), so the main value is unsure.", "CCSD(T) is unsure, since its triples move it by 1.01 eV for e⁻ + MoMeCl5 → MoMeCl4⁻ + Cl (and over 0.6 eV for 6 more thresholds)."]}, "run_times": ["ωB97X-D3(BJ) relaxations of a neutral species, with its vibrations, and its single points in four functionals and with spin–orbit coupling, and its ions at that structure, its Hartree–Fock orbitals and its dipole in small fields, in PySCF, 3 runs (6 to 10 atoms): 1,375 to 2,445 s each on 8 vCPUs (AMD EPYC, Intel Xeon).", "CCSD(T) in a quadruple-zeta basis, in PySCF, 17 runs (6 to 10 atoms): 491 to 17,737 s each on 32 vCPUs (AMD EPYC, Intel Xeon).", "search over the ions' shapes, conformers and spins, with the learned potential OrbMol-v2, 4 runs (4 to 10 atoms): 24 to 42 s each on 4 vCPUs (AMD EPYC, Intel Xeon).", "ωB97X-D3(BJ) relaxations of a cation, with its vibrations, and its single points in four functionals and with spin–orbit coupling, in PySCF, 3 runs (6 to 10 atoms): 1,030 to 2,160 s each on 8 vCPUs (AMD EPYC, Intel Xeon).", "ωB97X-D3(BJ) relaxations of an anion, with its vibrations, and its single points in four functionals and with spin–orbit coupling, in PySCF, 3 runs (6 to 10 atoms): 1,727 to 2,844 s each on 8 vCPUs (AMD EPYC).", "CCSD(T) in a quadruple-zeta basis, in PySCF, with no result as it ran out of memory: 8,369 s on 32 vCPUs (Intel Xeon).", "CCSD(T) in a quadruple-zeta basis, in PySCF (10 atoms): 14,556 s on 60 vCPUs (Intel Xeon).", "ωB97X-D3(BJ) relaxations of a neutral species, with its vibrations, and its single points in four functionals and with spin–orbit coupling, and its ions at that structure, its Hartree–Fock orbitals and its dipole in small fields, in PySCF, 2 runs (1 to 4 atoms): 20 to 35 s each on 4 vCPUs (AMD EPYC).", "CCSD(T) in a quadruple-zeta basis, in PySCF, 6 runs (1 to 4 atoms): 6 to 14 s each on 4 vCPUs (AMD EPYC).", "ωB97X-D3(BJ) relaxations of a cation, with its vibrations, and its single points in four functionals and with spin–orbit coupling, in PySCF, 2 runs (1 to 4 atoms): 14 to 17 s each on 4 vCPUs (AMD EPYC).", "ωB97X-D3(BJ) relaxations of an anion, with its vibrations, and its single points in four functionals and with spin–orbit coupling, in PySCF, 2 runs (1 to 4 atoms): 13 to 29 s each on 4 vCPUs (AMD EPYC).", "search over shapes, conformers and spins, with the learned potential OrbMol-v2 (9 atoms): 23 s on 4 vCPUs (AMD EPYC)."]}